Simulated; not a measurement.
{"formula": "LaIrCN", "space_group": "P4/nmm", "property": "relaxed structure and formation energy", "method": {"name": "r²SCAN", "program": "dft", "known_error": "On compounds other than oxides and halides in our tests, it missed measured formation enthalpies by 0.06 eV per atom and volumes by 1.6% on average. Its competing phases and elements may have used any of our builds. Put on one zero, their energies agreed within 0.13 meV per atom in nine of ten, but about one magnetic run in fifty ended in another state."}, "notes": ["The values with spin–orbit coupling rest on a further run, with no atom moved. All the others leave it out.", "The hull is built from a list of measured and predicted phases of these elements, in the same method. Most of those were relaxed by a learned potential and then loosely by DFT, which in a few left the potential's cell as it was.", "In our tests the cohesive energies of 22 transition metals missed by 0.4 eV per atom on average, and a compound carries its elements' errors in proportion.", "The states at the Fermi level are averaged over about 0.1 eV.", "Our list of phases has no other structure of this formula, so none was compared."], "structure": {"origin_choice": 2, "cell": {"a": 3.811, "c": 7.603}, "sites": [["La", "2c", 0.25, 0.25, 0.3279], ["Ir", "2a", 0.75, 0.25, 0], ["C", "2c", 0.25, 0.25, 0.8459], ["N", "2c", 0.25, 0.25, 0.6647]], "relaxed_in": "r²SCAN", "before_relaxation": {"source": "a guess, made by putting other elements into a known structure and scaling its cell", "space_group": "P4/nmm", "origin_choice": 2, "cell": {"a": 3.784, "c": 7.702}, "sites": [["La", "2c", 0.25, 0.25, 0.3388], ["Ir", "2a", 0.75, 0.25, 0], ["C", "2c", 0.25, 0.25, 0.8453], ["N", "2c", 0.25, 0.25, 0.632]]}}, "values": {"formation_energy_eV_per_atom": -0.61, "energy_above_hull_meV_per_atom": 192, "cohesive_energy_eV_per_atom": 6.47, "band_gap_eV": 0.0, "states_at_fermi_level_per_eV_per_atom": 0.26, "unenhanced_sommerfeld_coefficient_mJ_per_K2_per_mol_of_atoms": 0.62, "density_g_per_cm3": 10.74, "volume_Å3_per_atom": 13.8, "magnetic_order": "none", "formation_energy_with_spin_orbit_eV_per_atom": -0.6, "band_gap_with_spin_orbit_eV": 0.0, "states_at_fermi_level_with_spin_orbit_per_eV_per_atom": 0.26, "dimensions_of_bonding": 3, "is_polar": false, "nearest_neighbours_Å": {"C–N": 1.38, "Ir–C": 2.24, "La–N": 2.56}, "neighbours": {"La": "5 N (1 at 2.56 and 4 at 2.70 Å), 4 C at 3.00 Å, 4 Ir at 3.14 Å and 8 La (4 at 3.76 and 4 at 3.81 Å) [1 more C at 3.66 Å]", "Ir": "4 C at 2.24 Å, 4 Ir at 2.69 Å and 4 La at 3.14 Å [IrC₄ tetrahedron, angles 106 to 117°]", "C": "1 N at 1.38 Å, 4 Ir at 2.24 Å and 4 La at 3.00 Å", "N": "1 C at 1.38 Å and 5 La (1 at 2.56 and 4 at 2.70 Å)"}, "lowest_mixture_of_other_formulas": [{"formula": "LaIr2", "space_group": "Fd-3m", "share_of_atoms": 0.375, "formation_energy_eV_per_atom": -0.781, "structure_is_from": "the Materials Project"}, {"formula": "La2(CN2)3", "space_group": "C2/m", "share_of_atoms": 0.344, "formation_energy_eV_per_atom": -0.923, "structure_is_by_analogy": true}, {"formula": "C", "share_of_atoms": 0.156}, {"formula": "LaN", "space_group": "I4mm", "share_of_atoms": 0.125, "formation_energy_eV_per_atom": -1.531, "structure_is_from": "our own calculations"}], "energy_above_that_mixture_meV_per_atom": 192}, "notes_on_the_results": {"notes": ["DFT reaches this structure both by itself and after a learned potential has taken the relaxation's first steps. No distortion of lower symmetry was looked for, except any that an order of spins or orbitals brings, so the crystal may be unstable against one.", "Through its 5 N, La shares edges with 8 La, and corners with 4 La (La–N–La 178°). That count leaves out Ir and C.", "The formation energy is relative to double hcp La, fcc Ir, graphite and N₂ molecules.", "The LaN in the mixture lies 12 meV per atom below a measured form, which is in space group Fm-3m (COD 1537959).", "No lower state came from starting with parallel spins."]}, "run_times": {"relaxation_and_ground_state": ["The learned potential PET-MAD, first guess at the structure, which DFT may not use (8 atoms): 11 s on 4 vCPUs (AMD EPYC).", "r²SCAN single point, 6 runs (8 atoms): from 6 s (294 k-points, light settings) to 11 s (810 k-points) on 4 vCPUs (AMD EPYC), summing to 50 s.", "r²SCAN relaxation, 2 runs (8 atoms): 13 s (128 k-points, 7 steps) and 16 s (384 k-points, 6 steps) on 4 vCPUs (AMD EPYC).", "r²SCAN single point with band energies (8 atoms, 384 k-points, bands at 175 k-points): 13 s on 4 vCPUs (AMD EPYC).", "r²SCAN single point with density of states (8 atoms, 216 k-points, 1,728-point k-mesh for the density of states): 11 s on 4 vCPUs (AMD EPYC).", "r²SCAN+SOC single point with density of states (8 atoms, 216 k-points, 1,728-point k-mesh for the density of states): 13 s on 16 vCPUs (AMD EPYC).", "Together these used 11 vCPU-minutes."]}}